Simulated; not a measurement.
{"formula": "EuHI", "space_group": "P4/nmm", "property": "orbital make-up of the electronic states", "method": {"name": "r²SCAN+rVV10, with Löwdin's projections of the states", "program": "our DFT code", "known_error": "In our tests on 61 crystals, our DFT code and VASP agreed within 0.05 eV on a centre and 1 point on a share nine times in ten, but another choice of orbitals often changes a share by 10 to 60% of itself, and typically moves a centre by 0.1 eV, or by 0.3 for an early metal's d and 0.7 for a metal's p."}, "notes": ["Our DFT code projects the states on free atoms' orbitals, made orthogonal by Löwdin's method, and our own script averages over energy, so counts and shares are approximate.", "A shell's centre is the mean energy of the middle 80% of its filled states, over all its element's atoms, and its marks are the means around their 10% and 90% points. Its count includes its share of the bonds, so a formally empty shell has one too.", "Energies are from the valence-band top, and states are counted down to −12 eV, or −17 for Eu 5d and I 5p. A shell may have gaps between its marks, so its centre is a mean and needn't be a level. Weight in a distant band can pull a mark far out, and the centre too.", "The shares of the highest filled and the lowest empty state are means over any states that are degenerate with them. Those within 0.3 eV can differ, since a flatter band nearby can outweigh that state.", "The rest of the states lies in shells that aren't named, such as most elements' outer s, or in no orbital, as between the atoms. Most metals' empty p shells aren't projected on, so their neighbours' counts and shares take in part of that weight.", "The d shell of Eu is wide enough to take in part of the neighbours' states, so its weight in the filled states can be too high.", "These states are calculated without spin–orbit coupling, which would split Eu 4f and I 5p.", "The remaining notes are on the crystal's structure and ground state.", "r²SCAN can make the volume of a compound of divalent Eu 5% too small.", "r²SCAN puts europium's filled 4f states too high, so the real gap may be much wider than r²SCAN's.", "With spin–orbit coupling a gap in r²SCAN+rVV10 is usually too narrow, so it needn't be nearer the real one than the gap without.", "r²SCAN+rVV10 can choose the wrong magnetic order, or give one to a crystal that really has none."], "structure": {"origin_choice": 2, "cell": {"a": 4.207, "c": 8.334}, "sites": [["Eu", "2c", 0.25, 0.25, 0.1499], ["H", "2a", 0.75, 0.25, 0], ["I", "2c", 0.25, 0.25, 0.6718]], "relaxed_in": "r²SCAN+rVV10", "starting_structure": "a calculated one, made by putting other elements into a structure from the Materials Project or the Crystallography Open Database and relaxing it with the learned potential PET-OMat"}, "values": {"filled_shells": {"Eu 5d": {"electrons_per_atom": 1.4, "centre_eV": null, "lower_mark_eV": null, "upper_mark_eV": -2.8}, "Eu 4f": {"electrons_per_atom": 7.0, "centre_eV": -0.14, "lower_mark_eV": -0.2, "upper_mark_eV": -0.1}, "H 1s": {"electrons_per_atom": 1.2, "centre_eV": -4.2, "lower_mark_eV": -5.7, "upper_mark_eV": -3.2}, "I 5p": {"electrons_per_atom": 5.2, "centre_eV": -4.19, "lower_mark_eV": -5.4, "upper_mark_eV": -3.2}}, "shares_within_0.3_eV_of_the_valence_band_top_percent": {"Eu 4f": 98, "Eu 5d": 1}, "shares_within_0.3_eV_of_the_conduction_band_bottom_percent": {"Eu 5d": 76, "Eu 4f": 5, "I 5p": 4, "the rest": 14}, "shares_of_the_highest_filled_state_percent": {"Eu 4f": 95, "I 5p": 3, "H 1s": 1, "the rest": 1}, "shares_of_the_lowest_empty_state_percent": {"Eu 5d": 83, "Eu 4f": 12, "the rest": 5}, "other_spins_edge_below_the_valence_band_top_eV": 2.3, "other_spins_edge_above_the_conduction_band_bottom_eV": 0.44, "top_and_bottom_have_opposite_spins": false}, "ground_state": {"method": "r²SCAN+rVV10", "program": "our DFT code", "energy_above_hull_meV_per_atom": 0, "magnetic_order": "ferromagnetic"}, "notes_on_the_results": {"notes": ["Part of Eu 5d lies far down, among the s bands, which pull its lower mark down to −10.9 eV, and can pull its centre too, which comes out at −4.56 eV, so neither is given as a value."]}, "run_times": {"this_property": ["Our DFT code, r²SCAN+rVV10 single point with density of states (6 atoms, 196 k-points, 1,183-point k-mesh for the density of states, spin-polarised): 27 s on 16 vCPUs (Intel Xeon)."]}}